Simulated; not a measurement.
{"material": "3 layers of BN, stacked as Ab Bc Ca", "series": ["3 layers of BN: the stacking changes", "BN in rhombohedral (ABC) stacking: the number of layers changes"], "method": "Plane-wave PAW DFT in VASP, with static nuclei and a dipole correction, for a free-standing stack. It's relaxed in r²SCAN+rVV10 at 550 eV and 15×15 k-points, and again in each of rev-vdW-DF2, optB86b-vdW and LDA, on that method's own lattice. The lattice is the lone layer's. HSE06-D3(BJ) gives single points on the r²SCAN+rVV10 structures, at 450 eV and 12×12 k-points. Levels are generalised Kohn–Sham ones, on the mesh and the lines of symmetry, or for HSE06 on its mesh and at the main method's edges and valleys. Spin–orbit coupling is left out unless it's named, and starts with spin were tried in r²SCAN+rVV10. Each layer's type of structure is assumed, and it may never have been made in that form. The stacking is chosen, and keeps its threefold symmetry. It needn't be the lowest. The FFT grids are set by hand, so that compared runs share them, and VASP warns wherever one is under its accurate size.", "definitions": "A stacking's letters are its planes' sites from the bottom, with capitals for the anions and a space between layers. Two layers are parallel if the sites run the same way from the first plane of each to its second. The binding energy is against the layers alone on the same lattice, per area of one interface, and a spacing is between the facing planes of atoms. The potential's step is the electrostatic potential in the vacuum above less that below, and so is positive where the dipole points up. An electron's vacuum level is that much higher below than above. The polarisation is the dipole per area, which is ε₀ times the step. The moved electrons are those that cross the middle of a gap as the layers are put together.", "known_errors": ["Against measurements, r²SCAN+rVV10's mean absolute error, as a share of their mean, is 16% for the steps of BN's and four dichalcogenides' parallel stacks of 2 to 6 layers (chiefly Wang et al., arXiv:2108.07659, and Cao et al., arXiv:2407.20303; 14 values, mostly too low; 18% in changes between like cases, with 13 of 16 the right way; mark met); 0.3% for hexagonal layers' lattice constants, against their bulk crystals' (11 values, mostly too high; 2.2% in changes between like cases, with 53 of 53 the right way; mark met); 1.6% for the distances between layers' middles, against their bulk crystals' (13 values, mostly too high; 3.4% in changes between like cases, with 67 of 67 the right way; mark met). The marks are our own, and were set beforehand.", "r²SCAN+rVV10's steps are 10% off measured ones in bilayers and 20% in thicker stacks, for BN and dichalcogenides. It puts MoS₂'s above those of WS₂, MoSe₂ and WSe₂, where the one study of all four puts it lowest.", "The LDA has no long-range dispersion. Its binding energies in an early sample of bilayers differ from r²SCAN+rVV10's by 34% (144 cases, mostly below, and 50% at worst).", "Band edges and gaps weren't checked against measurements. These methods' gaps, HSE06's included, are usually under a free layer's quasiparticle gap."], "layers": [{"layer": "BN", "structure": "a flat honeycomb", "r²SCAN+rVV10": {"own_lattice_constant_A": 2.498, "strain_percent": 0.0, "size_of_its_own_step_V": 0.0}}], "each_layer_against_the_one_below": ["parallel", "parallel"], "lattice_constant_A": {"r²SCAN+rVV10": 2.498, "rev-vdW-DF2": 2.509, "optB86b-vdW": 2.51, "LDA": 2.489}, "binding_energy_meV_per_A2": {"r²SCAN+rVV10": 20.74, "LDA": 10.3}, "spacings_from_the_bottom_A": {"r²SCAN+rVV10": [3.28, 3.28], "rev-vdW-DF2": [3.274, 3.274], "optB86b-vdW": [3.259, 3.259], "LDA": [3.228, 3.228]}, "potential's_step_mV": {"r²SCAN+rVV10": 237.7, "rev-vdW-DF2": 274.0, "optB86b-vdW": 284.7, "LDA": 299.0, "HSE06-D3(BJ)": 225.5}, "methods_agree_on_its_sign": "yes", "polarisation_pC_per_m": {"r²SCAN+rVV10": 2.105, "rev-vdW-DF2": 2.426, "optB86b-vdW": 2.521, "LDA": 2.647, "HSE06-D3(BJ)": 1.997}, "rise_of_the_mean_potential_at_the_atoms_from_each_layer_to_the_next_mV": {"r²SCAN+rVV10": [140.0, 95.1], "rev-vdW-DF2": [161.0, 109.3], "rev-vdW-DF2 with spin–orbit coupling": [161.0, 109.3], "optB86b-vdW": [161.9, 119.0], "LDA": [163.5, 131.6], "HSE06": [131.5, 91.9]}, "electrons_moved_up_across_each_gap_1e12_per_cm2": {"r²SCAN+rVV10": [-3.23, -2.92]}, "gap_eV": {"r²SCAN+rVV10": 4.854, "rev-vdW-DF2": 4.209, "rev-vdW-DF2 with spin–orbit coupling": 4.209, "optB86b-vdW": 4.216, "LDA": 4.074, "HSE06": 5.588}, "valence_and_conduction_edges_against_the_vacuum_above_eV": {"r²SCAN+rVV10": [-5.854, -1.0], "rev-vdW-DF2": [-5.764, -1.555], "rev-vdW-DF2 with spin–orbit coupling": [-5.764, -1.555], "optB86b-vdW": [-5.722, -1.507], "LDA": [-5.838, -1.764], "HSE06": [-6.398, -0.81]}, "their_places": {"r²SCAN+rVV10": ["K, with 100%, 0% and 0% on the layers from the bottom", "M, with 15%, 45% and 41% on the layers from the bottom"], "rev-vdW-DF2 with spin–orbit coupling": ["K, with 100%, 0% and 0% on the layers from the bottom", "M, with 13%, 42% and 44% on the layers from the bottom"], "HSE06": ["K, with 100%, 0% and 0% on the layers from the bottom", "M, with 16%, 44% and 40% on the layers from the bottom"]}, "r²SCAN+rVV10_structure": {"cell_A": [[2.1632, -1.2489, 0.0], [2.1632, 1.2489, 0.0], [0.0, 0.0, 21.0]], "fractional_positions": {"N": "0.0000 0.0000 0.3438; 0.3333 0.3333 0.5000; 0.6667 0.6667 0.6562", "B": "0.3333 0.3333 0.3438; 0.6667 0.6667 0.5000; 0.0000 0.0000 0.6562"}}, "run_times": ["r²SCAN+rVV10 relaxation in VASP, 4 runs (2 to 6 atoms): 38 to 393 s each on 8 vCPUs (AMD EPYC, Intel Xeon).", "r²SCAN+rVV10 single point and bands in VASP (6 atoms): 90 s on 16 vCPUs (AMD EPYC).", "rev-vdW-DF2 relaxation in VASP, 3 runs (2 to 6 atoms): 44 to 284 s each on 8 vCPUs (AMD EPYC, Intel Xeon).", "rev-vdW-DF2 single point and bands in VASP (6 atoms): 66 s on 16 vCPUs (Intel Xeon).", "rev-vdW-DF2 single point and bands with spin–orbit coupling in VASP (6 atoms): 256 s on 32 vCPUs (AMD EPYC).", "optB86b-vdW relaxation in VASP, 3 runs (2 to 6 atoms): 42 to 275 s each on 8 vCPUs (AMD EPYC).", "optB86b-vdW single point and bands in VASP (6 atoms): 46 s on 16 vCPUs (AMD EPYC).", "LDA relaxation in VASP, 3 runs (2 to 6 atoms): 11 to 138 s each on 8 vCPUs (AMD EPYC, Intel Xeon).", "LDA single point and bands in VASP (6 atoms): 50 s on 16 vCPUs (AMD EPYC).", "r²SCAN+rVV10 single points with spin in VASP (6 atoms): 232 s on 8 vCPUs (AMD EPYC).", "r²SCAN+rVV10 single points of the layers, together and alone, in VASP (6 atoms): 153 s on 8 vCPUs (AMD EPYC).", "HSE06-D3(BJ) single point in VASP (6 atoms): 309 s on 32 vCPUs (AMD EPYC)."]}